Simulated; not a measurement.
{"formula": "Sr2BiV3O11", "space_group": "P-1", "property": "surface energy and band edges", "of": {"face": "(1 0 0)", "termination": "O, with O at 0.90 Å beneath it as cut"}, "method": {"name": "r²SCAN on a slab, with HSE06 for the band edges that are marked so", "program": "dft", "known_error": "In our tests on ten faces, ionisation energies were on average 0.4 eV off in HSE06 and 0.8 in r²SCAN, and up to 1.1 and 1.7 too low (MgO), and seven faces' affinities 0.3 and 0.4 eV off on average, and up to 0.9 and 1.2; the surface energy is untested."}, "notes": ["The cut isn't flat, but goes round some atoms.", "The cut breaks 14.1 Sr–O (2.47 to 2.74 Å) and 2.8 Bi–O (2.40 Å) bonds per nm², for the two new faces together.", "The slab is bare and stoichiometric. A learned potential (PET-OMat) chose its cut and starting positions, from which r²SCAN relaxed it, with its middle held. A reconstruction may have been missed."], "values": {"surface_energy_J_per_m2": 0.56, "ionisation_energy_eV": 6.87, "electron_affinity_eV": 3.82, "ionisation_energy_hse06_eV": 7.45, "electron_affinity_hse06_eV": 3.4, "gap_at_face_eV": 3.05, "tensile_surface_stress_averaged_over_directions_N_per_m": 0.9, "outer_atoms_move_out_from_slab_middle_A": {"O": -0.13}}, "structure": {"cell": {"a": 6.984, "b": 7.009, "c": 10.225, "alpha": 98.87, "beta": 95.76, "gamma": 92.54}, "sites": [["Sr", "2i", 0.147, 0.2543, 0.4761], ["Sr", "2i", 0.1583, 0.6079, 0.8646], ["Bi", "2i", 0.3468, 0.076, 0.1406], ["V", "2i", 0.1392, 0.1114, 0.8351], ["V", "2i", 0.3423, 0.7634, 0.5391], ["V", "2i", 0.3683, 0.5769, 0.237], ["O", "2i", 0.0451, 0.0578, 0.2327], ["O", "2i", 0.084, 0.2584, 0.9726], ["O", "2i", 0.1634, 0.4655, 0.2633], ["O", "2i", 0.1861, 0.9139, 0.489], ["O", "2i", 0.2002, 0.2576, 0.7301], ["O", "2i", 0.1998, 0.6041, 0.5986], ["O", "2i", 0.3276, 0.7493, 0.1375], ["O", "2i", 0.3285, 0.9719, 0.8927], ["O", "2i", 0.4686, 0.1264, 0.3506], ["O", "2i", 0.4734, 0.6596, 0.4055], ["O", "2i", 0.4926, 0.4026, 0.1561]], "relaxed_in": "r²SCAN", "starting_structure": "a calculated one from the Materials Project", "slab": {"atoms": 102, "thickness_A": 20.8, "surface_cell": {"a": 7.01, "b": 10.22, "gamma": 98.9}}}, "ground_state": {"method": "r²SCAN", "program": "dft", "energy_above_hull_meV_per_atom": 0, "magnetic_order": "none"}, "notes_on_the_results": {"notes": ["The values leave out spin–orbit coupling, which takes the crystal's gap from 3.05 to 2.96 eV, and can move both band edges.", "Another cut of this face gives 0.48 J/m².", "The remaining notes are on the crystal's structure and ground state.", "Without spin–orbit coupling, a wide gap in r²SCAN of an oxide of Bi is typically within about 10% of the measured edge of absorption."]}, "run_times": {"this_property": ["The learned potential PET-OMat, first guess at the structure, which DFT may not use (34 atoms): 16 s on 4 vCPUs (AMD EPYC).", "The learned potential PET-OMat, screening and relaxations of candidate slabs, 4 runs: from 2.7 min (at most 128 atoms, 1 face) to 13 min (at most 128 atoms, 12 faces) on 16 vCPUs (AMD EPYC), summing to 26 min.", "r²SCAN relaxation in a fixed cell, 8 runs (cell with vacuum): from 43 s (68 atoms, 6 k-points, 7 steps) to 88 s (102 atoms, 6 k-points, 8 steps) on 16 vCPUs (AMD EPYC), summing to 8.1 min.", "r²SCAN single point, 15 runs: from 9 s (68 atoms, 4 k-points, cell with vacuum) to 48 s (102 atoms, 6 k-points, cell with vacuum) on 16 vCPUs (AMD EPYC), summing to 6.2 min.", "r²SCAN single point with band energies, 5 runs: from 7 s (34 atoms, 18 k-points, bands at 1 k-point) to 1.7 min (102 atoms, 6 k-points, bands at 17 k-points, cell with vacuum) on 16 vCPUs (AMD EPYC), summing to 5.9 min.", "r²SCAN single point with band energies (34 atoms, 12 k-points, bands at 1 k-point): 27 s on 4 vCPUs (Intel Xeon).", "HSE06 single point with band energies (34 atoms, 12 k-points, bands at 2 k-points): 36 s on 16 vCPUs (AMD EPYC).", "HSE06 single point, 4 runs (68 atoms, 4 k-points, cell with vacuum): 82 s to 2.2 min each on 16 vCPUs (AMD EPYC), summing to 6.9 min.", "Together these used 14 vCPU-hours.", "These runs were for 4 cuts of its faces together."]}}